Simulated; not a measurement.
{"material": "amorphous SiO₂/largely crystalline HfO₂ with an oxide layer of 75% Ti and 25% Y", "family": "dipole layers between amorphous silica and largely crystalline hafnia", "design": {"dopant": "Ti", "codopant": "Y", "share": 25}, "added_cations_1e14_per_cm2": {"Ti": 5.44, "Y": 1.81}, "method": "Learned potentials made this structure. NEP89 quenched the two films, and PET-MAD relaxed them, and then, with every mass set to 25 u, melted the middle of the stack at 5000 K, held it at 3200 K for 4.5 ps, cooled it to 1400 K in 9 ps and then to 100 K, and relaxed it. r²SCAN at 500 eV (PAW, Γ point, dipole correction) then relaxed it for up to 12 steps, towards 0.12 eV/Å. Atoms tagged 0 stayed where the potentials put them, and those tagged 2 moved as one body. The undoped stacks' and crystalline oxides' values were calculated beforehand in the DFT code, with the same PAW files. A threshold shift is the vacuum step of a blank, which is the same stack with a layer of HfO₂, less this stack's.", "check_against_measurements": "This method missed its check: for six elements, differences between mean shifts were 0.32 V off, where 0.25 was allowed and predicting no change gives 0.44. That supports a large change's direction, and not its size. The other quantities are unchecked. Measured with Ti alone, in other stacks: about +0.25 V for 1 nm of its oxide (Maeng et al., Applied Physics Letters 96, 082905, 2010). Measured with Y alone, in other stacks: −0.14 V for 0.1 nm of its oxide, and −0.22 V for 0.7 nm (Zheng et al., IEEE Transactions on Electron Devices, 2022).", "limits": "There is no silicon channel, gate metal or fixed charge, and the layer was put at the interface by hand. The potentials have no explicit long-range electrostatics. PET-MAD's energies favour large dipoles more than r²SCAN's do, so it probably exaggerates differences between layers. The slab's free faces can set its gap. The melt's height is fixed by an assumed volume for each oxide, which the added thickness mostly repeats.", "note": "This is one small glass. Its step scatters from glass to glass by 0.6 to 1.2 V, depending on the layer, so only the mean of many is a prediction. A state's shares are as the DFT code divides it among the atoms, and another division would give other shares.", "zero_of_the_shifts": "The blank only adds HfO₂ to HfO₂, which should shift nothing, yet its vacuum step lies 0.26 ± 0.05 V from that of the stack with no layer, for an unknown cause. So the zero of these shifts is unsure by about that much, and those from the blank were mostly more negative than the measured ones. This layer's mean shift is negative from the blank and positive from the stack with no layer, so the calculation doesn't show which way it moves a threshold.", "threshold_shift_of_all_cells_V": {"mean": -0.105, "standard_error": 0.063, "cells": 127, "mean_from_the_stack_with_no_layer": 0.158}, "r2SCAN": {"vacuum_step_hafnia_less_silica_eV": -1.611, "slab_gap_eV": 3.562, "highest_filled_state_shares": {"O": 0.95, "Si": 0.0, "Hf": 0.05, "Ti": 0.0, "Y": 0.0}, "lowest_empty_state_shares": {"O": 0.2, "Si": 0.0, "Hf": 0.05, "Ti": 0.75, "Y": 0.0}, "threshold_shift_V": -0.006, "largest_force_left_eV_per_angstrom": 0.06, "dopants": {"Ti": {"effective_coordination_number": 4.2, "oxygen_bond_angstrom": 1.843, "share_of_its_oxygens_on_Si": 0.35, "share_of_its_oxygens_on_Hf": 0.61}, "Y": {"effective_coordination_number": 5.75, "oxygen_bond_angstrom": 2.273, "share_of_its_oxygens_on_Si": 0.23, "share_of_its_oxygens_on_Hf": 0.92}}, "Si_O_Si_bridges": 41, "oxygens_on_one_Si": 14, "O_O_bonds": 0}, "structure_from_the_learned_potentials": {"cell_angstrom": [10.5, 10.5, 29.0], "elements": "O O O O Si O Si O O O O O Si O O Si Si Si O Si Si O O O Si O Si O O Si O O O Si O O O O O Si Si O O Si O O O O O Si Si O O O O O O Si Si O Si O O O Si Si O O Si O O Si O O Hf Hf O O O O O O O O O Hf Hf O Hf O Hf Hf Hf Hf O O Hf O Hf O O O O O O O O Hf Hf O Hf Hf Hf O O O Hf O O O O O O Hf O Hf O O O O O O Hf Hf O O O Hf O O O O Hf Hf O O Ti Ti O Ti Ti O Ti O O O O O Ti Y O O O O Y O O", "tags": "10110000110111101011100100001110110111110001000101110100000011100101001011211212112221121211122221221211121222221122222121121111121221211112221211111111111111111111111", "positions_angstrom": [[3.081, 5.699, 16.198], [8.443, 6.073, 7.785], [0.603, 5.681, 14.768], [6.974, 0.774, 14.334], [9.724, 2.888, 8.266], [2.887, 0.908, 7.97], [4.263, 3.494, 6.938], [10.034, 6.24, 5.775], [1.048, 9.392, 9.828], [7.672, 7.026, 17.942], [4.219, 4.968, 6.272], [10.328, 6.728, 10.016], [3.304, 1.882, 9.258], [5.264, 7.092, 10.022], [3.912, 5.75, 13.899], [7.697, 0.242, 5.796], [4.054, 0.019, 11.544], [8.454, 5.959, 6.152], [7.652, 0.832, 11.656], [3.928, 6.786, 15.161], [7.728, 6.256, 11.885], [3.634, 6.554, 8.133], [2.22, 6.694, 5.969], [10.24, 0.226, 11.538], [1.938, 1.7, 6.884], [7.77, 4.581, 5.561], [6.352, 8.117, 6.055], [4.83, 7.526, 5.911], [8.135, 5.601, 10.438], [6.543, 1.265, 12.82], [8.883, 6.068, 13.06], [3.028, 2.708, 6.182], [8.923, 8.87, 9.016], [9.226, 5.743, 9.242], [8.655, 2.882, 7.079], [9.219, 1.824, 9.481], [7.247, 7.805, 11.614], [10.26, 7.119, 18.013], [2.237, 2.567, 10.31], [9.107, 1.342, 11.054], [7.491, 9.409, 8.439], [9.236, 10.458, 5.352], [0.541, 7.594, 7.87], [1.016, 9.708, 11.413], [6.641, 9.567, 5.323], [3.904, 3.24, 8.531], [10.012, 4.357, 8.901], [6.57, 9.538, 9.761], [6.643, 8.289, 7.638], [3.792, 6.483, 9.737], [9.494, 5.376, 14.448], [2.516, 7.286, 10.335], [7.672, 0.173, 7.43], [0.782, 8.193, 12.035], [0.144, 10.117, 7.637], [0.609, 8.67, 5.468], [5.844, 3.1, 6.767], [0.024, 8.908, 8.718], [0.727, 7.261, 6.269], [7.322, 1.73, 5.244], [1.108, 6.891, 11.056], [3.71, 3.627, 12.838], [3.65, 5.016, 10.442], [1.306, 0.767, 5.712], [0.179, 10.134, 6.007], [5.98, 8.364, 10.731], [0.671, 2.4, 7.685], [1.342, 5.446, 11.742], [3.73, 6.478, 6.536], [7.495, 7.1, 5.509], [4.206, 0.891, 10.17], [7.357, 3.101, 6.15], [2.29, 5.63, 19.698], [2.243, 1.492, 19.12], [7.372, 7.198, 23.328], [3.385, 1.8, 17.322], [2.944, 2.832, 15.647], [8.519, 1.948, 23.756], [10.351, 3.829, 18.146], [8.846, 3.7, 21.943], [7.527, 5.425, 19.934], [10.125, 8.87, 19.967], [3.269, 5.445, 23.754], [0.872, 3.696, 21.75], [0.832, 8.948, 23.709], [0.899, 0.198, 19.678], [9.073, 2.248, 18.37], [8.521, 8.946, 23.756], [6.26, 3.763, 19.506], [6.12, 3.7, 21.744], [3.683, 5.607, 18.241], [6.678, 5.61, 16.316], [1.069, 7.247, 19.63], [7.372, 3.698, 23.33], [3.275, 8.952, 23.753], [6.079, 8.95, 23.698], [4.711, 8.95, 22.223], [0.001, 0.968, 14.464], [9.963, 8.949, 22.234], [3.274, 1.949, 23.752], [7.416, 8.974, 19.68], [3.591, 3.698, 21.935], [10.051, 9.103, 16.251], [10.218, 5.617, 20.132], [4.332, 10.406, 18.111], [3.595, 7.199, 21.943], [6.118, 4.328, 14.974], [4.711, 1.95, 22.223], [7.374, 0.197, 23.33], [0.83, 1.95, 23.711], [9.962, 1.95, 22.235], [2.124, 3.697, 23.333], [6.07, 0.264, 19.441], [1.327, 3.313, 13.188], [8.844, 7.202, 21.938], [6.074, 5.449, 23.7], [2.124, 7.198, 23.334], [6.121, 7.197, 21.742], [0.873, 7.201, 21.749], [7.451, 1.823, 19.458], [3.594, 0.201, 21.936], [4.949, 5.399, 20.101], [9.918, 0.253, 18.22], [2.129, 0.198, 23.335], [5.556, 4.797, 17.789], [8.832, 8.864, 18.209], [2.391, 7.511, 17.957], [10.266, 1.935, 20.112], [7.81, 3.879, 17.97], [0.827, 5.453, 23.702], [1.702, 0.591, 16.734], [8.517, 5.451, 23.753], [4.708, 5.448, 22.225], [6.378, 7.154, 19.657], [6.078, 1.951, 23.697], [4.93, 8.984, 20.137], [5.046, 1.997, 20.007], [9.065, 5.447, 18.522], [7.226, 10.153, 17.47], [8.847, 0.198, 21.944], [0.873, 0.198, 21.754], [6.122, 0.198, 21.743], [2.499, 4.311, 14.518], [9.958, 5.452, 22.229], [9.465, 2.648, 11.922], [8.642, 5.87, 15.758], [10.263, 2.515, 13.524], [2.517, 4.002, 11.439], [6.369, 5.55, 12.378], [0.006, 0.38, 16.18], [5.489, 4.305, 13.284], [2.945, 8.034, 15.095], [6.982, 0.987, 16.166], [4.873, 7.357, 18.3], [2.448, 10.347, 11.882], [5.008, 0.743, 12.631], [2.219, 9.087, 19.82], [6.431, 2.869, 12.735], [3.71, 8.818, 18.698], [1.112, 7.472, 16.066], [5.522, 1.768, 16.847], [5.458, 6.996, 15.641], [8.772, 1.597, 16.46], [4.725, 9.049, 11.485], [1.478, 3.564, 19.634], [3.198, 3.628, 18.189], [9.355, 3.764, 14.443]]}, "structure_after_r2SCAN": {"cell_angstrom": [10.5, 10.5, 29.0], "elements": "O O O O Si O Si O O O O O Si O O Si Si Si O Si Si O O O Si O Si O O Si O O O Si O O O O O Si Si O O Si O O O O O Si Si O O O O O O Si Si O Si O O O Si Si O O Si O O Si O O Hf Hf O O O O O O O O O Hf Hf O Hf O Hf Hf Hf Hf O O Hf O Hf O O O O O O O O Hf Hf O Hf Hf Hf O O O Hf O O O O O O Hf O Hf O O O O O O Hf Hf O O O Hf O O O O Hf Hf O O Ti Ti O Ti Ti O Ti O O O O O Ti Y O O O O Y O O", "tags": "10110000110111101011100100001110110111110001000101110100000011100101001011211212112221121211122221221211121222221122222121121111121221211112221211111111111111111111111", "positions_angstrom": [[2.962, 6.345, 15.956], [8.443, 6.073, 7.785], [0.562, 6.187, 14.635], [6.876, 1.2, 14.272], [9.724, 2.888, 8.266], [2.887, 0.908, 7.97], [4.263, 3.494, 6.938], [10.034, 6.24, 5.775], [1.01, 9.45, 9.835], [7.561, 7.774, 17.699], [4.219, 4.968, 6.272], [10.381, 6.732, 10.026], [3.286, 1.903, 9.252], [5.222, 7.25, 10.024], [3.868, 6.154, 13.683], [7.697, 0.242, 5.796], [4.015, 0.139, 11.56], [8.454, 5.959, 6.152], [7.584, 1.023, 11.642], [3.877, 7.298, 14.859], [7.728, 6.489, 11.792], [3.634, 6.554, 8.133], [2.22, 6.694, 5.969], [10.187, 0.33, 11.532], [1.938, 1.7, 6.884], [7.77, 4.581, 5.561], [6.352, 8.117, 6.055], [4.83, 7.526, 5.911], [8.137, 5.731, 10.406], [6.448, 1.548, 12.731], [8.878, 6.431, 12.959], [3.028, 2.708, 6.182], [8.916, 8.85, 9.018], [9.254, 5.769, 9.228], [8.655, 2.882, 7.079], [9.198, 1.837, 9.455], [7.265, 8.025, 11.519], [10.169, 7.833, 17.76], [2.243, 2.609, 10.317], [9.066, 1.453, 11.043], [7.491, 9.409, 8.439], [9.236, 10.458, 5.352], [0.541, 7.594, 7.87], [0.971, 9.827, 11.403], [6.641, 9.567, 5.323], [3.904, 3.24, 8.531], [10.012, 4.357, 8.901], [6.525, 9.67, 9.703], [6.643, 8.289, 7.638], [3.78, 6.588, 9.728], [9.471, 5.824, 14.367], [2.519, 7.414, 10.32], [7.672, 0.173, 7.43], [0.76, 8.313, 12.041], [0.144, 10.117, 7.637], [0.609, 8.67, 5.468], [5.844, 3.1, 6.767], [0.024, 8.908, 8.718], [0.727, 7.261, 6.269], [7.322, 1.73, 5.244], [1.131, 7.012, 11.073], [3.661, 3.9, 12.822], [3.635, 5.11, 10.4], [1.306, 0.767, 5.712], [0.179, 10.134, 6.007], [5.943, 8.53, 10.707], [0.671, 2.4, 7.685], [1.431, 5.629, 11.851], [3.73, 6.478, 6.536], [7.495, 7.1, 5.509], [4.203, 0.925, 10.148], [7.357, 3.101, 6.15], [2.18, 6.433, 19.46], [2.157, 2.31, 19.024], [7.228, 7.984, 23.061], [3.308, 2.555, 17.255], [2.772, 3.474, 15.57], [8.376, 2.735, 23.489], [10.22, 4.573, 17.863], [8.702, 4.486, 21.676], [7.409, 6.161, 19.661], [10.003, 9.623, 19.714], [3.126, 6.231, 23.487], [0.728, 4.482, 21.483], [0.689, 9.734, 23.442], [0.788, 0.981, 19.396], [8.932, 3.012, 18.131], [8.377, 9.733, 23.489], [6.122, 4.514, 19.253], [5.977, 4.487, 21.477], [3.56, 6.382, 18.002], [6.618, 6.082, 16.09], [0.948, 8.013, 19.37], [7.228, 4.485, 23.063], [3.132, 9.738, 23.486], [5.936, 9.736, 23.43], [4.568, 9.737, 21.956], [-0.078, 1.384, 14.333], [9.82, 9.735, 21.967], [3.131, 2.735, 23.485], [7.294, 9.708, 19.474], [3.448, 4.485, 21.668], [9.969, 9.749, 16.104], [10.105, 6.366, 19.867], [4.219, 11.147, 17.865], [3.452, 7.985, 21.676], [6.098, 4.682, 14.855], [4.567, 2.737, 21.956], [7.231, 0.983, 23.062], [0.687, 2.736, 23.444], [9.819, 2.736, 21.968], [1.981, 4.483, 23.066], [5.956, 1.026, 19.191], [1.301, 3.56, 13.116], [8.7, 7.988, 21.671], [5.931, 6.236, 23.433], [1.981, 7.985, 23.067], [5.978, 7.983, 21.475], [0.73, 7.988, 21.482], [7.326, 2.612, 19.238], [3.451, 0.987, 21.669], [4.828, 6.197, 19.84], [9.716, 0.998, 18.027], [1.986, 0.984, 23.068], [5.406, 5.526, 17.566], [8.702, 9.568, 18.015], [2.28, 8.265, 17.667], [10.132, 2.712, 19.841], [7.661, 4.635, 17.678], [0.684, 6.239, 23.434], [1.561, 1.207, 16.778], [8.374, 6.237, 23.486], [4.565, 6.234, 21.958], [6.252, 7.892, 19.392], [5.935, 2.738, 23.43], [4.8, 9.759, 19.875], [4.9, 2.757, 19.725], [8.959, 6.2, 18.244], [7.082, 10.889, 17.311], [8.704, 0.985, 21.677], [0.73, 0.984, 21.487], [5.979, 0.984, 21.476], [2.351, 4.863, 14.324], [9.815, 6.238, 21.962], [9.413, 2.833, 11.805], [8.628, 6.378, 15.654], [10.181, 2.915, 13.418], [2.506, 4.099, 11.403], [6.359, 5.82, 12.299], [-0.1, 1.0, 16.096], [5.432, 4.601, 13.178], [2.909, 8.557, 14.705], [6.862, 1.703, 16.026], [4.761, 8.133, 18.025], [2.406, 10.462, 11.865], [4.926, 0.971, 12.608], [2.083, 9.851, 19.549], [6.321, 3.146, 12.568], [3.586, 9.573, 18.444], [1.085, 8.121, 15.782], [5.448, 2.537, 16.784], [5.406, 7.457, 15.353], [8.64, 2.3, 16.243], [4.745, 9.196, 11.559], [1.322, 4.379, 19.393], [3.1, 4.411, 18.03], [9.346, 4.218, 14.348]]}, "run_times": ["melt and quench of 2 cells with the learned potential PET-MAD, 64 runs (167 atoms): 3,027 to 7,310 s each on 4 vCPUs (AMD EPYC, Intel Xeon).", "r²SCAN relaxation, 128 runs (167 atoms): 113 to 884 s each on 16 vCPUs (AMD EPYC, Intel Xeon).", "HSE06 single point, 4 runs (167 atoms): 478 to 940 s each on 16 vCPUs (AMD EPYC, Intel Xeon)."]}